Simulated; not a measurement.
{"formula": "AlSe", "space_group": "R3m", "property": "electric field gradients and quadrupole couplings", "method": {"name": "r²SCAN+rVV10", "program": "dft", "known_error": "In our tests on 74 crystals, 83 quadrupole couplings of various elements lay typically 10% from the measured ones, and within 25% four times in five, though small ones can be far off."}, "notes": ["The gradients are for atoms at rest. Vzz is the tensor's principal value of largest size. A coupling is the size of eQVzz/h, for the isotope's tabulated quadrupole moment Q (Stone, IAEA, INDC(NDS)-0833, 2021). A site's number counts its element's sites in the structure's order.", "The remaining notes are on the crystal's structure and ground state.", "The gap in r²SCAN+rVV10 is typically 20 to 30% too narrow, by our tests."], "caution": "The crystal's structure or ground state is in some doubt; see the notes after the results.", "structure": {"cell": {"a": 3.747, "c": 24.663}, "sites": [["Al", "3a", 0, 0, 0], ["Al", "3a", 0, 0, 0.1045], ["Se", "3a", 0, 0, 0.2869], ["Se", "3a", 0, 0, 0.4843]], "relaxed_in": "r²SCAN+rVV10", "starting_structure": "a calculated one, made by putting other elements into a structure from the Materials Project or the Crystallography Open Database and relaxing it with the learned potential PET-OMat"}, "values": {"sites": {"Al1": {"Vzz_1e21_V_per_m2": -3.46, "asymmetry": 0.0, "Vzz_axis": "along c (towards a neighbouring Al)", "isotope": "27Al", "quadrupole_coupling_size_MHz": 12.3, "highest_NQR_line_MHz": 3.68}, "Al2": {"Vzz_1e21_V_per_m2": -3.45, "asymmetry": 0.0, "Vzz_axis": "along c (towards a neighbouring Al)", "isotope": "27Al", "quadrupole_coupling_size_MHz": 12.2, "highest_NQR_line_MHz": 3.67}, "Se1": {"Vzz_1e21_V_per_m2": -7.78, "asymmetry": 0.0}, "Se2": {"Vzz_1e21_V_per_m2": -7.63, "asymmetry": 0.0}}}, "ground_state": {"method": "r²SCAN+rVV10", "program": "dft", "energy_above_hull_meV_per_atom": 11, "magnetic_order": "none"}, "notes_on_the_results": {"notes": ["By Löwdin's projections, Al1's p orbital along the axis of Vzz holds 0.77 electrons, and the two across it 0.50 each on average; Al2's p orbital along the axis of Vzz holds 0.77 electrons, and the two across it 0.50 each on average. These counts move charge from anions to cations, so they compare only between sites with like neighbours, and to about 0.03 electron. In our tests such counts followed large changes of a gradient, but not always those of about 10%.", "The remaining notes are on the crystal's structure and ground state.", "Only estimates put some other structures of this formula higher, so one may still be lower. They rest on stored DFT results in the DFT code's r²SCAN, shifted by a fit to the scale of the DFT code's r²SCAN+rVV10. Only the shift depends on structures that a learned potential relaxed."]}, "run_times": {"this_property": ["r²SCAN+rVV10 single point with electric field gradients (4 atoms, 400 k-points): 8 s on 4 vCPUs (AMD EPYC).", "r²SCAN+rVV10 single point (4 atoms, 400 k-points): 11 s on 4 vCPUs (AMD EPYC).", "Together these used 76 vCPU-seconds."]}}